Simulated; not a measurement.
{"formula": "Mg2CoIn", "space_group": "Cmcm", "property": "electric field gradients and quadrupole couplings", "method": {"name": "r²SCAN", "program": "dft", "known_error": "In our tests on 74 crystals, none a known magnet or with a U, 83 quadrupole couplings lay typically 10% from the measured ones, but small ones can be far off, and in four salts with nearly degenerate d orbitals Fe's Mössbauer splittings were mostly 1.6 to 3 times too large."}, "notes": ["The gradients are for atoms at rest. Vzz is the tensor's principal value of largest size. A coupling is the size of eQVzz/h, for the isotope's tabulated quadrupole moment Q (Stone, IAEA, INDC(NDS)-0833, 2021).", "Spin–orbit coupling is left out, which can move the gradients at and beside In. In our tests it moved some heavy elements' by next to nothing, and Bi's in Bi₂Se₃ by over half.", "The gradients are those of the magnetic state, whose order, uneven filling of the orbitals or slight distortion can give a site a gradient or an asymmetry that the structure's symmetry forbids. Where it makes a site's atoms differ, the largest is given. An NQR line leaves out the hyperfine field of that order, which would split it.", "The remaining notes are on the crystal's structure and ground state.", "r²SCAN puts the magnetic metals Cr, Fe and Co too low in energy beside many of their compounds, so one that has been made can seem unstable, most of all where that element is among its competing phases.", "r²SCAN can give a metal moments that are too large, or that the real one lacks, and can choose the wrong order."], "caution": "Some of these results are doubtful; see the notes after them.", "structure": {"cell": {"a": 4.416, "b": 8.103, "c": 8.586}, "sites": [["Mg", "8f", 0, 0.1653, 0.077], ["Co", "4c", 0, 0.8178, 0.25], ["In", "4c", 0, 0.4934, 0.25]], "relaxed_in": "r²SCAN", "starting_structure": "a guess, made by putting other elements into a known structure and scaling its cell"}, "values": {"sites": {"Mg": {"Vzz_1e21_V_per_m2": -0.59, "asymmetry": 0.58, "isotope": "25Mg", "quadrupole_coupling_size_MHz": 2.85, "highest_NQR_line_MHz": 0.808}, "Co": {"Vzz_1e21_V_per_m2": -2.81, "asymmetry": 0.47, "isotope": "59Co", "quadrupole_coupling_size_MHz": 28.6, "highest_NQR_line_MHz": 5.98}, "In": {"Vzz_1e21_V_per_m2": 20.3, "asymmetry": 0.36, "Vzz_axis": "along c", "isotope": "115In", "quadrupole_coupling_size_MHz": 379, "highest_NQR_line_MHz": 62.5}}}, "ground_state": {"method": "r²SCAN", "program": "dft", "energy_above_hull_meV_per_atom": 153, "magnetic_order": "ferromagnetic", "kind_of_order_is_decided_in_this_method": false}, "notes_on_the_results": {"notes": ["By Löwdin's projections, In's p orbital along the axis of Vzz holds 0.96 electrons, and the two across it 1.17 each on average. These counts move charge from anions to cations, so they compare only between sites with like neighbours, and to about 0.03 electron. In our tests such counts followed large changes of a gradient, but not always those of about 10%.", "At Mg and Co, a coarser mesh of k-points may change the gradient by up to a quarter, or by 0.04 × 10²¹ V/m² where it is small.", "The remaining notes are on the crystal's structure and ground state.", "The crystal's relaxation began in space group P6_3/mmc with 8 atoms in the primitive cell, and didn't keep that symmetry.", "The magnetic order is undecided, since an order that lay near or below parallel spins in rougher runs has no final run on this structure."]}, "run_times": {"this_property": ["r²SCAN single point with electric field gradients, with its SCF unconverged, 4 runs (32 atoms, spin-polarised): from 6.3 min (96 k-points) to 22 min (180 k-points) on 16 vCPUs, summing to 58 min.", "r²SCAN single point with electric field gradients, 2 runs (32 atoms, spin-polarised): 6.2 min (96 k-points) and 8.6 min (180 k-points) on 32 vCPUs.", "r²SCAN single point, with its SCF unconverged (32 atoms, 216 k-points, spin-polarised): 15 min on 16 vCPUs (AMD EPYC).", "r²SCAN single point (32 atoms, 216 k-points, spin-polarised): 14 min on 32 vCPUs (Intel Xeon).", "Together these used 35 vCPU-hours."]}}